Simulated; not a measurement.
{"formula": "BaCeI4", "space_group": "C2/c", "property": "Bader charges", "method": {"name": "r²SCAN+U (U = 1 eV on Ce), with Bader's analysis of the density", "program": "our DFT code", "known_error": "In our tests on over 100 crystals, our DFT code's and VASP's mean charges of an element differed by 0.01 e in the median, and by about 0.3 e at most, in perchlorates, where our DFT code's match a calculation with all the electrons."}, "notes": ["A Bader charge is not an oxidation state: in a salt it's usually smaller, and in an alloy it also counts how the atoms share the space.", "Our own script averages the atoms' charges, and gives any maximum of the density on a bond between two like atoms of a non-metal or metalloid to those atoms.", "Electrons between the atoms, as in an electride, count as an atom's unless the density has a maximum there.", "The values leave out spin–orbit coupling.", "The remaining notes are on the crystal's structure and ground state.", "r²SCAN+U can choose the wrong magnetic order, or give one to a crystal that really has none."], "caution": "The crystal's structure or ground state is in some doubt; see the notes after the results.", "structure": {"cell": {"a": 10.498, "b": 15.265, "c": 7.547, "beta": 122.84}, "sites": [["Ba", "4e", 0, 0.1353, 0.25], ["Ce", "4e", 0, 0.5002, 0.25], ["I", "8f", 0.1164, 0.3256, 0.5849], ["I", "8f", 0.2022, 0.0622, 0.7758]], "relaxed_in": "r²SCAN+U (U = 1 eV on Ce)", "starting_structure": "a measured one from the Crystallography Open Database"}, "values": {"mean_charges_e": {"Ba": 1.53, "Ce": 1.42, "I": -0.74}, "mean_basin_volumes_Å3": {"Ba": 29.3, "Ce": 24.6, "I": 48.6}}, "ground_state": {"method": "r²SCAN+U", "program": "our DFT code", "energy_above_hull_meV_per_atom": 0, "magnetic_order": "antiferromagnetic", "kind_of_order_is_decided_in_this_method": false}, "notes_on_the_results": {"notes": ["The basins leave out 2% of the cell, where the density is under 0.001 electrons per bohr³.", "The remaining notes are on the crystal's structure and ground state.", "Its volume ends 6% larger than in the measured structure from which it began, which is beyond the usual error.", "The magnetic order is undecided, since the lowest states are too close to rank with confidence.", "An order of the f orbitals shifts atoms by up to 0.01 Å, which is averaged out in the structure that is given.", "The crystal comes out as a metal with its U, which suits insulators: a U favours moments, and an order of charges or orbitals that would open a gap can be missed."]}, "run_times": {"this_property": ["Our DFT code, r²SCAN+U single point with Bader charges (24 atoms, 144 k-points, spin-polarised): 5.5 min on 32 vCPUs (AMD EPYC)."]}}